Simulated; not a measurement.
{"formula": "Cs2CaVCl6", "space_group": "Fm-3m", "property": "refractive index and optical absorption", "method": {"name": "r²SCAN+U+rVV10 by independent particles, moved to HSE06's gap, without excitons, local fields, phonons or spin–orbit coupling", "program": "dft", "known_error": "We have no test on magnets, and in our tests on 54 other crystals with direct gaps over 1.2 eV, it missed the refractive index measured below the gap by 3% on average."}, "notes": ["In a magnet one shift for all transitions is crude, and those within an ion's own shell, which colour many such crystals, are missing. Its magnetic order, with its orbitals, has less symmetry than the given structure, and so adds to any difference between polarisations. Domains, or warmth, would average that part out.", "The onsets share the error of HSE06's gap. In our tests on 44 magnetic insulators of 3d metals, HSE06 missed the measured gap, mostly an edge of absorption, by 0.7 eV on average, and was usually too wide.", "The remaining notes are on the crystal's structure and ground state.", "In our tests on five chlorides and bromides, the gap in r²SCAN with a U was up to 1.5 eV too narrow.", "r²SCAN+U+rVV10 can choose the wrong magnetic order, or give one to a crystal that really has none."], "caution": "Some of these results are doubtful; see the notes after them.", "values": {"refractive_index_at_long_wavelengths": 1.72, "electronic_permittivity": 2.97, "refractive_index_at_589_nm": 1.74, "abbe_number": 46, "onset_of_direct_absorption_at_1_per_μm_eV": 5.25, "onset_above_band_gap_eV": 0.99, "onset_of_direct_absorption_at_10_per_μm_eV": 5.87, "direct_absorption_at_589_nm_per_μm": 0, "efficiency_of_an_ideal_solar_cell_0.5_μm_thick_by_direct_absorption_percent": 0.0}, "structure": {"cell": {"a": 10.377}, "sites": [["Cs", "8c", 0.25, 0.25, 0.25], ["Ca", "4a", 0, 0, 0], ["V", "4b", 0.5, 0.5, 0.5], ["Cl", "24e", 0.2592, 0, 0]], "relaxed_in": "r²SCAN+U+rVV10 (U = 1 eV on V)", "starting_structure": "a calculated one from the Alexandria database"}, "ground_state": {"method": "r²SCAN+U+rVV10", "program": "dft", "energy_above_hull_meV_per_atom": 14, "magnetic_order": "antiferromagnetic"}, "notes_on_the_results": {"notes": ["Every transition is moved up by 1.07 eV, which makes the least direct gap 4.26 eV, as in HSE06. That is also its band gap.", "The transition across r²SCAN+U+rVV10's least direct gap is forbidden or nearly so: its Kane energy 2|p|²/m is under 0.01 eV. The first transition at that point whose mean Kane energy is 1 eV or more lies 2.70 eV higher.", "Direct absorption that is under 1 per μm, but can still matter in a thick piece, begins at the least direct gap of 4.26 eV.", "The polarisations' onsets lie close together: their spread, from where one reaches 1 per μm to where all do, is 0.03 eV.", "Up to 11 eV, the mean ε₂, smoothed by 0.1 eV, has 5 peaks, of which the lowest in energy and the most prominent are 0.38 at 5.4 eV, 0.62 at 6.0 eV, 4.7 at 8.4 eV and 4.3 at 9.5 eV.", "The order of its spins splits polarisations that the given structure makes alike, so the spread of the onsets is unsure, and the birefringence may owe something to that order.", "The remaining notes are on the crystal's structure and ground state.", "The spins lie 7.3 Å or more apart and hardly couple, so they would be paramagnetic at all but the lowest temperatures."]}, "run_times": {"this_property": ["HSE06 single point with band energies (20 atoms, 18 k-points, bands at 5 k-points, spin-polarised): 52 s on 16 vCPUs (Intel Xeon).", "r²SCAN+U+rVV10 single point with independent-particle optics (20 atoms, 108 k-points, 203 bands, k·p interpolation between the k-points, spin-polarised): 98 s on 16 vCPUs (Intel Xeon).", "r²SCAN+U+rVV10 single point with independent-particle optics (20 atoms, 108 k-points, 1 k-point for the optics, 63 empty bands, spin-polarised): 59 s on 16 vCPUs (Intel Xeon).", "Together these used 56 vCPU-minutes."]}}